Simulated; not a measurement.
{"formula": "Mg2HfZrN4", "space_group": "P2/m", "property": "band gap under pressure", "method": {"name": "r²SCAN, from cells of slightly less and more volume with the shape and atoms relaxed, at 0 K", "program": "dft", "known_error": "In our tests of r²SCAN on nine mostly stiff crystals without moments, the gap's dE/d ln V was on average 1.0 eV from the measured one and its dE/dP 7 meV per GPa, though a soft crystal's error per GPa can be many times that."}, "notes": ["The slopes leave out spin–orbit coupling, which can change them.", "The remaining notes are on the crystal's structure and ground state.", "The gap in r²SCAN is typically 20 to 30% too narrow, by our tests."], "values": {"gap_slope_with_pressure_meV_per_GPa": -8.7, "gap_slope_with_log_volume_eV": 1.68, "least_direct_gap_slope_with_log_volume_eV": 1.68, "hydrostatic_bulk_modulus_GPa": 192}, "structure": {"cell": {"a": 5.445, "b": 3.197, "c": 5.538, "beta": 109.82}, "sites": [["Mg", "1a", 0, 0, 0], ["Mg", "1f", 0, 0.5, 0.5], ["Hf", "1e", 0.5, 0.5, 0], ["Zr", "1g", 0.5, 0, 0.5], ["N", "2m", 0.2625, 0, 0.7561], ["N", "2n", 0.2623, 0.5, 0.2521]], "relaxed_in": "r²SCAN", "starting_structure": "a calculated one from the Alexandria database"}, "ground_state": {"method": "r²SCAN", "program": "dft", "energy_above_hull_meV_per_atom": 13, "band_gap_eV": 1.5, "band_gap_with_spin_orbit_eV": 1.46, "magnetic_order": "none"}, "notes_on_the_results": {"notes": ["With 2% less and more volume (steps of 0.02 in ln V), and the shape and atoms relaxed, the pressure changes by +3.99 and −3.68 GPa, which is a bulk modulus of 192 GPa. Each 1% of volume changes a by 0.40%, b by 0.30% and c by 0.29%, and the angles too.", "The r²SCAN gap changes by −35 meV when squeezed and by +32 meV when stretched, so dE/d ln V is 1.68 eV and dE/dP is −8.7 meV per GPa.", "The gap stays direct, so the least direct gap has nearly the same slope."]}, "run_times": {"this_property": ["r²SCAN relaxation in a fixed cell, 7 runs (8 atoms, 420 k-points): from 8 s (1 step) to 14 s (3 steps) on 16 vCPUs (AMD EPYC), summing to 75 s.", "r²SCAN single point with band energies, 3 runs (8 atoms, 96 k-points): from 10 s (bands at 100 k-points) to 11 s (bands at 94 k-points) on 4 vCPUs (AMD EPYC), summing to 32 s.", "Together these used 22 vCPU-minutes."]}}